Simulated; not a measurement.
{"formula": "Zr9Ta4Pt", "space_group": "P6_3/mmc", "property": "relaxed structure and formation energy", "method": {"name": "r²SCAN", "program": "dft", "known_error": "On alloys and other crystals with few anions or none in our tests, it missed measured formation enthalpies by 0.05 eV per atom and volumes by 1.5% on average. Its competing phases and elements may have used any of our builds. Put on one zero, their energies agreed within 0.13 meV per atom in nine of ten, but about one magnetic run in fifty ended in another state."}, "notes": ["A learned potential took the relaxation's first steps, and DFT finished it. No distortion of lower symmetry was looked for, except any that an order of spins or orbitals brings, so the crystal may be unstable against one.", "The values with spin–orbit coupling rest on a further run, with no atom moved. All the others leave it out.", "The hull is built from a list of measured and predicted phases of these elements, in the same method. Most of those were relaxed by a learned potential and then loosely by DFT, which in a few left the potential's cell as it was.", "In our tests the cohesive energies of 22 transition metals missed by 0.4 eV per atom on average, and a compound carries its elements' errors in proportion.", "The states at the Fermi level are averaged over about 0.1 eV.", "A label such as Zr1 counts that element's sites, in the structure's order.", "The formation energy is relative to ω-Zr (lower in r²SCAN than its usual form), bcc Ta and fcc Pt.", "Our list of phases has no other structure of this formula, so none was compared."], "structure": {"cell": {"a": 8.988, "c": 8.706}, "sites": [["Zr", "6h", 0.5441, 0.0882, 0.25], ["Zr", "12k", 0.1976, 0.3952, 0.0564], ["Ta", "2a", 0, 0, 0], ["Ta", "6h", 0.8867, 0.7734, 0.25], ["Pt", "2c", "1/3", "2/3", 0.25]], "relaxed_in": "r²SCAN", "before_relaxation": {"source": "a guess, made by putting other elements into another crystal's structure, and relaxing or resizing it with learned potentials", "space_group": "P6_3/mmc", "cell": {"a": 8.945, "c": 8.892}, "sites": [["Zr", "6h", 0.5443, 0.0886, 0.25], ["Zr", "12k", 0.199, 0.398, 0.0543], ["Ta", "2a", 0, 0, 0], ["Ta", "6h", 0.8883, 0.7766, 0.25], ["Pt", "2c", "1/3", "2/3", 0.25]]}}, "values": {"formation_energy_eV_per_atom": -0.157, "energy_above_hull_meV_per_atom": 26, "cohesive_energy_eV_per_atom": 6.49, "band_gap_eV": 0.0, "states_at_fermi_level_per_eV_per_atom": 1.13, "unenhanced_sommerfeld_coefficient_mJ_per_K2_per_mol_of_atoms": 2.66, "density_g_per_cm3": 9.49, "volume_Å3_per_atom": 21.75, "magnetic_order": "none", "formation_energy_with_spin_orbit_eV_per_atom": -0.162, "band_gap_with_spin_orbit_eV": 0.0, "states_at_fermi_level_with_spin_orbit_per_eV_per_atom": 1.13, "dimensions_of_bonding": 3, "is_polar": false, "nearest_neighbours_Å": {"Zr–Pt": 2.7, "Ta–Ta": 2.8, "Zr–Ta": 2.97}, "neighbours": {"Zr1": "2 Ta at 2.97 Å (172° apart), 1 Pt at 3.28 Å and 10 Zr (2 at 3.30 and 8 at 3.34 Å)", "Zr2": "1 Pt at 2.70 Å, 4 Ta (1 at 2.97, 1 at 3.11 and 2 at 3.16 Å) and 9 Zr at 3.23 to 3.66 Å", "Ta1": "6 Ta at 2.80 Å and 6 Zr at 3.11 Å [icosahedron]", "Ta2": "4 Ta (2 at 2.80 and 2 at 3.06 Å) and 8 Zr (4 at 2.97 and 4 at 3.16 Å) [icosahedron]", "Pt": "9 Zr (6 at 2.70 and 3 at 3.28 Å)"}, "lowest_mixture_of_other_formulas": [{"formula": "Zr", "share_of_atoms": 0.429}, {"formula": "Zr3Pt", "space_group": "I-42m", "share_of_atoms": 0.286, "formation_energy_eV_per_atom": -0.63, "structure_is_from": "our own calculations"}, {"formula": "Ta", "space_group": "P-42_1m", "share_of_atoms": 0.286, "formation_energy_eV_per_atom": -0.01, "lies_below_the_elements_reference": true, "structure_is_from": "the Materials Project"}], "energy_above_that_mixture_meV_per_atom": 26}, "notes_on_the_results": {"notes": ["The relaxed crystal is itself among the listed phases, one built by analogy with a form of Zr₉Mo₄Ni.", "No lower state came from starting with parallel or opposed spins."]}, "run_times": {"relaxation_and_ground_state": ["The learned potential PET-MAD, first guess at the structure, which DFT may not use (28 atoms): 17 s on 4 vCPUs (AMD EPYC).", "r²SCAN single point, 2 runs (28 atoms): 38 s (4×4×4 k-mesh, light settings) and 56 s (3×3×3 k-mesh, spin-polarised) on 4 vCPUs (Intel Xeon).", "r²SCAN single point, 13 runs: from 12 s to 89 s (both of those: 28 atoms, 4×4×4 k-mesh, spin-polarised, light settings) on 16 vCPUs, summing to 7.3 min.", "r²SCAN relaxation (28 atoms, 5×5×5 k-mesh, 6 steps): 32 s on 16 vCPUs (Intel Xeon).", "r²SCAN single point with band energies (28 atoms, 5×5×5 k-mesh, bands at 58 k-points): 36 s on 16 vCPUs (Intel Xeon).", "r²SCAN single point with density of states (28 atoms, 4×4×4 k-mesh, 8×8×8 k-mesh for the density of states): 19 s on 16 vCPUs (Intel Xeon).", "r²SCAN+SOC single point with density of states (28 atoms, 4×4×4 k-mesh, 8×8×8 k-mesh for the density of states): 1.9 min on 16 vCPUs (Intel Xeon).", "Together these used 3.0 vCPU-hours."]}}